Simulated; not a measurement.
{"formula": "Nb2V3B6", "space_group": "Cmmm", "property": "plasma frequency and Fermi velocity", "method": {"name": "r²SCAN", "program": "The DFT code and BoltzTraP2 26.3.1", "known_error": "In our tests on 28 metals, its plasma frequencies missed the measured ones by 13% in the median and were mostly too high, most of all in the magnets Fe and FeSn, at 1.7 and 2.6 times the measured."}, "notes": ["BoltzTraP2 interpolated the bands from 429 irreducible k-points. The sums over the Fermi surface are at 300 K, without spin–orbit coupling. The plasma frequency is Drude's, unscreened. All electrons are taken to have one mean free path λ, which isn't calculated. Correlations that make electrons heavier are left out."], "values": {"plasma_frequency_eV": 4.15, "rms_fermi_velocity_1e5_m_per_s": 4.39, "resistivity_times_mean_free_path_1e-16_ohm_m2": 13.3, "lowest_plasma_frequency_eV": 3.65, "highest_plasma_frequency_eV": 4.4, "resistivity_times_mean_free_path_along_best_axis_1e-16_ohm_m2": 11.3, "resistivity_times_mean_free_path_along_worst_axis_1e-16_ohm_m2": 16.9}, "structure": {"cell": {"a": 3.042, "b": 21.964, "c": 3.157}, "sites": [["Nb", "4i", 0, 0.3827, 0], ["V", "2a", 0, 0, 0], ["V", "4j", 0, 0.1972, 0.5], ["B", "4i", 0, 0.2727, 0], ["B", "4j", 0, 0.0809, 0.5], ["B", "4j", 0, 0.461, 0.5]], "relaxed_in": "r²SCAN", "starting_structure": "a calculated one from the Open Quantum Materials Database"}, "ground_state": {"method": "r²SCAN", "program": "dft", "energy_above_hull_meV_per_atom": 67, "magnetic_order": "none"}, "notes_on_the_results": {"notes": ["The plasma frequency is 4.40 eV along b, 4.34 along a and 3.65 along c, with a root mean square of 4.15. On their own k-mesh, these sums have 0.33 states per eV and atom at the Fermi level.", "The resistivity times λ is 11.3 × 10⁻¹⁶ Ω m² along a, 12.7 along b and 16.9 along c, with a harmonic mean of 13.3."]}, "run_times": {"this_property": ["r²SCAN single point with band energies, 3 runs (11 atoms, 585 k-points): from 12 s (bands at 144 k-points) to 19 s (bands at 320 k-points) on 16 vCPUs (Intel Xeon), summing to 43 s.", "BoltzTraP2, band interpolation and Boltzmann transport, 2 runs (11 atoms, 6 bands): 4 s (144 irreducible k-points) and 4 s (429 irreducible k-points) on 4 vCPUs (Intel Xeon).", "Together these used 12 vCPU-minutes."]}}